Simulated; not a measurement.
{"formula": "BaPdSe2", "space_group": "Cmcm", "property": "refractive index and optical absorption", "method": {"name": "r²SCAN+rVV10 by independent particles, moved to HSE06's gap, without excitons, local fields, phonons or spin–orbit coupling", "program": "dft", "known_error": "In our tests on 54 crystals with direct gaps over 1.2 eV, it missed the refractive index measured below the gap by 3% on average, while Abbe numbers were about a quarter too high, and absorption near the edge was often only half the measured."}, "notes": ["The onsets share the error of HSE06's gap. In our tests on nine compounds of Pd, Pt or Ir without moments, none an oxide, fluoride or chloride, HSE06 missed the measured gap by 0.3 eV on average, either way."], "caution": "Some of these results are doubtful; see the notes after them.", "structure": {"cell": {"a": 7.083, "b": 11.057, "c": 5.739}, "sites": [["Ba", "4c", 0, 0.3513, 0.25], ["Pd", "4a", 0, 0, 0], ["Se", "8g", 0.2401, 0.1004, 0.25]], "relaxed_in": "r²SCAN+rVV10", "starting_structure": "a calculated one from the Alexandria database"}, "values": {"refractive_index_at_long_wavelengths": 2.82, "electronic_permittivity": 7.94, "refractive_index_at_589_nm": 3.33, "refractive_index_at_589_nm_by_polarisation": {"along a": 3.68, "along b": 2.5, "along c": 3.67}, "birefringence_at_long_wavelengths": 0.465, "birefringence_at_589_nm": 1.18, "abbe_number": null, "onset_of_direct_absorption_at_1_per_μm_eV": 1.56, "onset_above_band_gap_eV": 0.54, "onset_of_direct_absorption_at_10_per_μm_eV": 2.32, "direct_absorption_at_589_nm_per_μm": 7.7, "efficiency_of_an_ideal_solar_cell_0.5_μm_thick_by_direct_absorption_percent": 20.5}, "ground_state": {"method": "r²SCAN+rVV10", "program": "dft", "energy_above_hull_meV_per_atom": 32, "magnetic_order": "none"}, "notes_on_the_results": {"notes": ["Every transition is moved up by 0.80 eV, which makes the least direct gap 1.04 eV, as in HSE06. That is also its band gap, to within 0.02 eV.", "The transition across r²SCAN+rVV10's least direct gap, at Γ, is forbidden or nearly so: its Kane energy 2|p|²/m is under 0.01 eV. The first transition at that point whose mean Kane energy is 1 eV or more lies 1.49 eV higher.", "Direct absorption that is under 1 per μm, but can still matter in a thick piece, begins at the least direct gap of 1.04 eV.", "Some polarisation reaches 1 per μm at 1.51 eV, and at 1.67 eV all of them do, a spread of 0.16 eV. By axis, it is first reached at 1.67 eV along a, 1.51 eV along b and 1.56 eV along c.", "Up to 8 eV, the mean ε₂, smoothed, has peaks of 10 at 2.7 eV, 5.5 at 4.8 eV and 8.7 at 6.0 eV.", "Light of 589 nm lies above the direct gap, so the index there is the real part of a complex one, which we haven't tested and which can change fast with the wavelength. The mean index rises by 0.3141 from 656 to 486 nm, for an Abbe number of 7.4, which doesn't count, since the crystal absorbs at or near those wavelengths.", "Sunlight (AM1.5G) offers 46.9 mA/cm² above the band gap of 1.02 eV, of which a film 500 nm thick on a mirror, with no reflection at its front, absorbs 30.9. With only the radiative loss of a perfect absorber with that gap, a film's efficiency would be 20.5%. That is as uncertain as the absorption near the edge.", "The shift exceeds the gap that it corrects, so the strength of the absorption near the edge is uncertain.", "The remaining notes are on the crystal's structure and ground state.", "In r²SCAN+rVV10, a gap as narrow as this crystal's is often half the real one, or less."]}, "run_times": {"this_property": ["HSE06 single point with band energies (8 atoms, 64 k-points, bands at 2 k-points): 29 s on 16 vCPUs (AMD EPYC).", "r²SCAN+rVV10 single point with independent-particle optics, 2 runs (8 atoms, 150 k-points): 24 s (1 k-point for the optics, 31 empty bands) and 7.8 min (61 empty bands) on 4 vCPUs (AMD EPYC).", "Together these used 41 vCPU-minutes."]}}